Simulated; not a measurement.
{"formula": "AcScPuO6", "space_group": "P-31c", "property": "magnetic ground state among collinear orders", "method": {"name": "r²SCAN", "program": "dft", "known_error": "On compounds of Ce, Yb and the actinides in our tests, it told rightly whether a magnet has a net moment or is an antiferromagnet in 29 of 41, and gave moments to 30 of 43 that have no magnetic order."}, "notes": ["The moments are spins alone, and a site's is that within a sphere whose radius is about 0.4 of its atom's shortest bond.", "The values with spin–orbit coupling rest on a further run, with no atom moved and the spins started along c. All the others leave it out. A small change in an actinide's spin doesn't show that the coupling matters little.", "A partly filled 5f shell has several states in r²SCAN, and a calculation can end in one that is up to 0.1 eV per atom above the lowest, with another gap and another ranking of the magnetic orders.", "The moments on plutonium are the spins alone, without the orbital moment, which opposes the spin and is usually as large or larger. The real moments on plutonium, and their order, may be quite different, or they may vanish.", "r²SCAN puts the filled 5f levels of plutonium too high and the empty ones too low, so the real gap may be much wider than r²SCAN's, as it was by 1.5 to 2 eV in our tests of three dioxides.", "The ground state's two gaps alone don't show whether spin–orbit coupling has inverted the bands.", "With spin–orbit coupling a gap in r²SCAN is usually too narrow, unless the bands are inverted, so it needn't be nearer the real one than the gap without."], "caution": "Some of these results are doubtful; see the notes after them.", "structure": {"cell": {"a": 5.55, "c": 10.558}, "sites": [["Sc", "2c", "1/3", "2/3", 0.25], ["Ac", "2b", 0, 0, 0], ["Pu", "2d", "2/3", "1/3", 0.25], ["O", "12i", 0.007, 0.3725, 0.6438]], "relaxed_in": "r²SCAN", "starting_structure": "a calculated one from the Alexandria database"}, "values": {"magnetic_order": "ferromagnetic", "kind_of_order_is_decided_in_this_method": false, "net_moment_μB_per_formula_unit": 2.0, "magnetisation_T": 0.17, "site_moments_μB": {"Pu": 2.04, "O": -0.07}, "with_spin_orbit": {"sizes_of_spin_moments_μB": {"Pu": 1.82}, "net_spin_moment_μB_per_formula_unit": 1.79}, "without_it_on_the_same_k_points": {"sizes_of_spin_moments_μB": {"Pu": 2.04}, "net_spin_moment_μB_per_formula_unit": 2.0}, "list_of_orders": [{"order": "parallel spins", "energy_meV_per_magnetic_atom": 0}, {"order": "spins opposed in none of the Pu–Pu pairs at 5.55 Å and half at 6.18 Å", "energy_meV_per_magnetic_atom": 0.4}, {"order": "spins opposed in none of the Pu–Pu pairs at 5.55 Å and all at 6.18 Å", "energy_meV_per_magnetic_atom": 0.7}, {"order": "spins opposed in 2/3 of the Pu–Pu pairs at 5.55 Å and 2/3 at 6.18 Å", "energy_meV_per_magnetic_atom": 4.0}]}, "ground_state": {"method": "r²SCAN", "program": "dft", "energy_above_hull_meV_per_atom": 41}, "notes_on_the_results": {"notes": ["By their coarse meshes of k-points, the list's energies can be several meV off.", "The magnetic order is undecided, since the lowest states are too close to rank with confidence. One of them has opposed spins and no net moment, and the values are for another.", "This is the lowest state found from seven collinear starts. The list's distances and energies, per Pu, are from rougher runs with fewer k-points, on the structure relaxed from parallel spins. With the full k-points, and relaxed only where that promised a gain, the best other state lies 0.4 meV per Pu higher. The gap depends on the order: in r²SCAN and on the same k-points, another state, with opposed spins and no net moment, has a gap that is 0.06 eV wider. The list leaves out further states, from +4.1 up."]}}